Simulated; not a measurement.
{"formula": "LiAg2CuCl4", "space_group": "Pmn2_1", "property": "relaxed structure and formation energy", "method": {"name": "r²SCAN", "program": "dft", "known_error": "On oxides and halides in our tests, it missed measured formation enthalpies by 0.07 eV per atom and volumes by 1% on average. Its competing phases and elements may have used any of our builds. Put on one zero, their energies agreed within 0.13 meV per atom in nine of ten, but about one magnetic run in fifty ended in another state."}, "notes": ["A learned potential took the relaxation's first steps, and DFT finished it. No distortion of lower symmetry was looked for, except any that an order of spins or orbitals brings, so the crystal may be unstable against one.", "The hull is built from a list of measured and predicted phases of these elements, in the same method. Most of those were relaxed by a learned potential and then loosely by DFT, which in a few left the potential's cell as it was.", "In our tests the cohesive energies of 22 transition metals missed by 0.4 eV per atom on average, and a compound carries its elements' errors in proportion.", "A label such as Cl1 counts that element's sites, in the structure's order.", "The formation energy is relative to bcc Li, fcc Ag, fcc Cu and Cl₂ molecules.", "Our list of phases has no other structure of this formula, so none was compared.", "r²SCAN binds monovalent Cu in halides too weakly against divalent Cu and the metal, by 0.3 to 0.5 eV for each Cu atom in our tests against measurement. So it makes the real CuCl, CuBr and CuI unstable, and halides with less Cu too stable.", "r²SCAN puts Cu's and Ag's filled d levels too high, so such a compound's gap is typically 1 to 2 eV too narrow, and can close."], "values": {"formation_energy_eV_per_atom": -0.951, "energy_above_hull_meV_per_atom": 39, "cohesive_energy_eV_per_atom": 3.0, "band_gap_eV": 1.35, "gap_is_direct": true, "least_direct_gap_eV": 1.35, "density_g_per_cm3": 3.88, "volume_Å3_per_atom": 22.91, "magnetic_order": "none", "dimensions_of_bonding": 3, "is_polar": true, "nearest_neighbours_Å": {"Cu–Cl": 2.3, "Li–Cl": 2.35, "Ag–Cl": 2.57}, "neighbours": {"Li": "4 Cl (1 at 2.35, 1 at 2.36 and 2 at 2.38 Å) [LiCl₄ tetrahedron]", "Ag": "4 Cl (1 at 2.57, 2 at 2.60 and 1 at 2.61 Å) [AgCl₄ tetrahedron, angles 97 to 116°]", "Cu": "4 Cl (1 at 2.30 and 3 at 2.33 Å) [CuCl₄ tetrahedron]", "Cl1": "1 Cu at 2.30 Å, 1 Li at 2.36 Å and 2 Ag at 2.61 Å", "Cl2": "1 Cu at 2.33 Å, 1 Li at 2.35 Å and 2 Ag at 2.60 Å", "Cl3": "1 Cu at 2.33 Å, 1 Li at 2.38 Å and 2 Ag at 2.57 and 2.60 Å"}, "shortest_distances_of_other_pairs_Å": {"Ag–Ag": 3.84, "Li–Cu": 3.89, "Ag–Cu": 3.9, "Li–Ag": 3.93}, "lowest_mixture_of_other_formulas": [{"formula": "AgCl", "space_group": "Fm-3m", "share_of_atoms": 0.5, "formation_energy_eV_per_atom": -0.642, "structure_is_from": "the Materials Project"}, {"formula": "LiCl", "space_group": "Fm-3m", "share_of_atoms": 0.25, "formation_energy_eV_per_atom": -2.071, "structure_is_from": "the Materials Project"}, {"formula": "Cu3Cl4", "space_group": "I-42m", "share_of_atoms": 0.219, "formation_energy_eV_per_atom": -0.693, "structure_is_from": "OQMD"}, {"formula": "Cu", "share_of_atoms": 0.031}], "energy_above_that_mixture_meV_per_atom": 39}, "structure": {"cell": {"a": 7.771, "b": 7.115, "c": 6.631}, "sites": [["Li", "2a", 0, 0.1642, 0], ["Ag", "4b", 0.247, 0.6775, 0.0155], ["Cu", "2a", 0, 0.8391, 0.4969], ["Cl", "2a", 0, 0.1334, 0.354], ["Cl", "2a", 0, 0.8662, 0.8465], ["Cl", "4b", 0.246, 0.673, 0.4038]], "relaxed_in": "r²SCAN", "before_relaxation": {"source": "a calculated one from the Alexandria database", "space_group": "Pmn2_1", "cell": {"a": 7.99, "b": 7.16, "c": 6.686}, "sites": [["Li", "2a", 0, 0.1575, 0], ["Ag", "4b", 0.2491, 0.6664, 0.0103], ["Cu", "2a", 0, 0.8457, 0.501], ["Cl", "2a", 0, 0.1405, 0.3588], ["Cl", "2a", 0, 0.8538, 0.8511], ["Cl", "4b", 0.245, 0.6844, 0.4013]]}}, "notes_on_the_results": {"notes": ["Through its 4 Cl, Li shares corners with 8 Ag and 4 Cu. Through its 4 Cl, Ag shares corners with 4 Li, 4 Ag (Ag–Cl–Ag 95 to 107°) and 4 Cu. Through its 4 Cl, Cu shares corners with 4 Li and 8 Ag.", "No moments survive from a start with parallel spins.", "The band gap is direct, at Γ."]}, "run_times": {"relaxation_and_ground_state": ["The learned potential PET-MAD, first guess at the structure, which DFT may not use (16 atoms): 10 s on 4 vCPUs (Intel Xeon).", "r²SCAN single point, 2 runs (16 atoms): 46 s (120 k-points) and 48 s (36 k-points, spin-polarised) on 4 vCPUs (Intel Xeon).", "r²SCAN relaxation (16 atoms, 36 k-points, 6 steps): 19 s on 16 vCPUs (Intel Xeon).", "r²SCAN single point with band energies (16 atoms, 36 k-points, bands at 66 k-points): 31 s on 16 vCPUs (Intel Xeon).", "r²SCAN single point with band energies, 2 runs (16 atoms, 36 k-points): 26 s (bands at 6 k-points) and 30 s (bands at 10 k-points) on 4 vCPUs (Intel Xeon).", "Together these used 24 vCPU-minutes."]}}